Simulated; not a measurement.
{"formula": "Ni2TiSn", "space_group": "Fm-3m", "property": "relaxed structure and ground state", "method": {"name": "revPBE", "program": "dft", "in_general": "The crystal is relaxed with density functional theory in a plane-wave PAW code, using revPBE, a GGA functional, with spin. DFT starts from a learned potential's guess (PET-MAD or PET-OMat) where that lies near the starting structure, and from the starting structure too where the guess goes far. A few collinear magnetic orders are tried wherever a moment survives, and the relaxation keeps the starting symmetry unless such an order lowers it. All this is at 0 K, for perfectly ordered crystals, without zero-point energy, spin–orbit coupling, a Hubbard U or long-range dispersion forces."}, "values": {"volume_Å3_per_atom": 14.62, "density_g_per_cm3": 8.06, "formation_energy_eV_per_atom": -0.409, "band_gap_eV": 0.0, "magnetic_order": "none"}, "structure": {"cell": {"a": 6.162}, "sites": [["Ni", "8c", 0.25, 0.25, 0.25], ["Ti", "4a", 0, 0, 0], ["Sn", "4b", 0.5, 0.5, 0.5]], "relaxed_in": "revPBE", "starting_structure": "a measured one from the Crystallography Open Database", "before_relaxation": {"space_group": "Fm-3m", "cell": {"a": 6.089}, "sites": [["Ni", "8c", 0.25, 0.25, 0.25], ["Ti", "4a", 0, 0, 0], ["Sn", "4b", 0.5, 0.5, 0.5]]}}, "measured": ["Measured at an unlisted temperature: a = 6.089 Å (Jeitschko, Metallurgical Transactions 1, 3159, 1970; COD 1538588). The relaxed volume is 3.6% larger."], "notes_on_the_results": {"notes": ["Relaxed Ni₂TiSn: space group Fm-3m, 4 atoms in the primitive cell, 14.62 Å³ per atom, 8.06 g/cm³", "Neighbours: Ni has 4 Ti at 2.67 Å, 4 Sn at 2.67 Å and 6 Ni at 3.08 Å. Ti has 8 Ni at 2.67 Å and 6 Sn at 3.08 Å. Sn has 8 Ni at 2.67 Å and 6 Ti at 3.08 Å.", "Formation energy: −0.409 eV per atom, from ferromagnetic fcc Ni (space group Fm-3m), hcp Ti (space group P6_3/mmc) and grey Sn (space group Fd-3m).", "Magnetism: no moments. No lower state came from starting with parallel or opposed spins.", "Band gap (revPBE): none, so it is a metal. The density of states at the Fermi level, averaged over about 0.1 eV, is 0.66 per eV per atom."]}, "run_times": {"this_calculation": ["revPBE single point, 7 runs: from 3 s (4 atoms, 8×8×8 k-mesh, spin-polarised, light settings) to 9 s (8 atoms, 256 k-points, spin-polarised, light settings) on 4 vCPUs, summing to 40 s.", "revPBE relaxation, 2 runs (4 atoms): 5 s (9×9×9 k-mesh, 5 steps) and 9 s (15×15×15 k-mesh, 4 steps) on 4 vCPUs (Intel Xeon).", "revPBE single point with band energies (4 atoms, 9×9×9 k-mesh, bands at 132 k-points): 4 s on 4 vCPUs (AMD EPYC).", "Together these used 3.9 vCPU-minutes."]}}